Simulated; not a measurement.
{"formula": "Sr4BiSbBr2", "space_group": "P2/m", "property": "spin–orbit splittings at the band edges", "method": {"name": "r²SCAN with spin–orbit coupling", "program": "dft", "known_error": "In our tests on 11 semiconductors with no atom heavier than tellurium, r²SCAN's split-off energies were typically 5% under the measured ones (in Carrier and Wei, arXiv:cond-mat/0403409), while its gaps are usually too narrow, and its spin splittings have had only one test against measurement (Sakano et al., arXiv:1205.3005)."}, "notes": ["The bands, and so the gap, were made self-consistent with spin–orbit coupling, with no atom moved.", "The crystal has an inversion, which with time reversal keeps every level twofold, so no band's spins are split.", "The remaining notes are on the crystal's structure and ground state.", "The ground state's two gaps alone don't show whether spin–orbit coupling has inverted the bands.", "Without spin–orbit coupling, the gap in r²SCAN+rVV10 of a compound of Pb, Bi or Po can be far wider than the real one, as it is in PbTe and Bi₂Te₃.", "With spin–orbit coupling a gap in r²SCAN+rVV10 is usually too narrow, unless the bands are inverted, so it needn't be nearer the real one than the gap without."], "caution": "Some of these results are doubtful; see the notes after them.", "values": {"r²SCAN_gap_without_the_coupling_eV": 1.17, "r²SCAN_gap_with_the_coupling_eV": 0.81, "valence_top_at": "Γ", "conduction_bottom_at": "Γ", "valence_spin_splitting_meV": 0, "valence_spin_splitting_coefficient_α_eV_Å": 0, "conduction_spin_splitting_meV": 0, "conduction_spin_splitting_coefficient_α_eV_Å": 0}, "structure": {"cell": {"a": 7.806, "b": 4.809, "c": 8.331, "beta": 110.84}, "sites": [["Sr", "2m", 0.2309, 0, 0.7414], ["Sr", "2n", 0.2318, 0.5, 0.2463], ["Bi", "1a", 0, 0, 0], ["Sb", "1f", 0, 0.5, 0.5], ["Br", "1e", 0.5, 0.5, 0], ["Br", "1g", 0.5, 0, 0.5]], "relaxed_in": "r²SCAN+rVV10", "starting_structure": "a calculated one from the Alexandria database"}, "ground_state": {"method": "r²SCAN+rVV10", "program": "dft", "energy_above_hull_meV_per_atom": 59, "magnetic_order": "none"}, "notes_on_the_results": {"notes": ["In so narrow a gap the coupling may have inverted the bands, which this calculation doesn't check.", "Without the coupling, neither edge is a threefold level that lies clear of the other bands, so no split-off energy is given."]}, "run_times": {"this_property": ["r²SCAN single point, 2 runs (8 atoms): 7 s (36 k-points) and 13 s (140 k-points) on 4 vCPUs.", "r²SCAN single point with band energies (8 atoms, 36 k-points, bands at 96 k-points): 5 s on 16 vCPUs (Intel Xeon).", "r²SCAN single point with band energies (8 atoms, 36 k-points, bands at 22 k-points): 10 s on 4 vCPUs (Intel Xeon).", "r²SCAN+SOC single point with band energies (8 atoms, 36 k-points, with a search for the band edges over many further k-points): 7 s on 16 vCPUs (Intel Xeon).", "Together these used 5.2 vCPU-minutes."]}}